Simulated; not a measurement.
{"formula": "KSnAsS5", "space_group": "Pbam", "property": "lattice thermal conductivity", "of": {"temperature_K": 300}, "method": {"name": "the phonons' Boltzmann equation with three-phonon, four-phonon and isotope scattering, and wave-like tunnelling between branches, on forces from r²SCAN+rVV10", "program": "The DFT code, phono3py 4.13 and FourPhonon 1.3, with our own scripts for the force constants", "known_error": "In our test of r²SCAN near 300 K on 7 crystals with such strongly damped phonons, it was typically a factor of 1.4 from the measured value, and mostly too low."}, "notes": ["The conductivity is a mean over directions, for the perfect lattice as it is at 0 K, whether or not that survives to this temperature.", "The force constants were fitted to the forces in 46 randomly displaced supercells, with Born charges found by perturbation theory with r²SCAN.", "The strongest bonds set the cubic forces' share, which says little of a loosely held atom.", "The carriers' medians are weighted by the heat that each mode carries, and that of the free path needn't be the product of the other two. These medians follow whichever modes still carry the heat, so more scattering can raise them.", "The carriers' speed along a direction is only its part that way, and the figures that name no direction are of the mean.", "Branches are counted from the lowest at each wavevector.", "The phonons' mesh has 147 wavevectors, and a listed mode's share of the heat is that of all its equivalent wavevectors together. The modes nearest Γ also stand for the longer waves that the mesh misses, so their shares, and those of the lowest frequencies, depend on the mesh. The four-phonon rates are sampled at random, so the lifetime and share of a mode that is scattered mostly that way can be far off.", "Tunnelling between branches is in the conductivity, and is left out of the shares of the heat and of the medians.", "An element's sites are numbered in the order in which the structure lists them.", "Wavevectors q are in the reciprocal axes of the conventional cell.", "The values leave out spin–orbit coupling.", "The remaining notes are on the crystal's structure and ground state.", "The gap in r²SCAN+rVV10 is typically 20 to 30% too narrow, by our tests."], "caution": "Some of these results are doubtful; see the notes after them.", "structure": {"cell": {"a": 8.121, "b": 13.799, "c": 7.44}, "sites": [["K", "4g", 0.1079, 0.339, 0], ["Sn", "4e", 0, 0, 0.233], ["As", "4h", 0.2006, 0.7744, 0.5], ["S", "4g", 0.212, 0.0397, 0], ["S", "4h", 0.1288, 0.4083, 0.5], ["S", "4h", 0.2164, 0.0238, 0.5], ["S", "8i", 0.049, 0.816, 0.263]], "relaxed_in": "r²SCAN+rVV10", "starting_structure": "a measured one from the Crystallography Open Database"}, "values": {"conductivity_W_per_m_K": 0.52, "conductivity_by_axis_W_per_m_K": {"a": 0.36, "b": 0.39, "c": 0.8}, "isotopically_pure_conductivity_W_per_m_K": 0.53, "conductivity_in_100_nm_grains_W_per_m_K": 0.47, "conductivity_by_axis_within_one_100_nm_grain_W_per_m_K": {"a": 0.32, "b": 0.37, "c": 0.73}, "frequency_below_which_heat_is_carried_in_100_nm_grains_cm-1": {"50%": 30, "90%": 224}, "percent_of_heat_by_the_lowest_three_branches_in_100_nm_grains": 50, "lattice_thermal_diffusivity_mm2_per_s": 0.36, "isochoric_heat_capacity_MJ_per_m3_K": 1.45, "heat_carriers": {"median_free_path_nm": 6.8, "median_speed_km_per_s": 1.7, "median_lifetime_ps": 3.6, "percent_of_heat_capacity_that_carries_half_the_heat": 0.89}, "heat_carriers_along_the_best_direction": {"median_speed_km_per_s": 1.6, "median_lifetime_ps": 3.2, "percent_of_heat_capacity_that_carries_half_the_heat": 0.65}, "heat_carriers_along_the_worst_direction": {"median_speed_km_per_s": 1.5, "median_lifetime_ps": 4.4, "percent_of_heat_capacity_that_carries_half_the_heat": 0.23}, "frequency_below_which_heat_is_carried_cm-1": {"50%": 29, "90%": 223}, "percent_of_heat_by_frequency_cm-1": {"0 to 50": 69, "50 to 100": 11, "100 to 150": 4, "150 to 200": 3, "200 to 250": 6, "250 to 300": 4, "over 300": 3}, "percent_of_heat_by_branch": {"1": 18, "2": 15, "3": 22, "4": 7, "5": 4, "6": 2, "7 to 96": 32}, "modes_that_carry_the_most_heat": [{"branch": 3, "at": "q = (0, 0, 1/7)", "equivalent_wavevectors": 2, "frequency_cm-1": 28, "speed_km_per_s": 4.1, "lifetime_ps": 14, "percent_of_heat": 7.6}, {"branch": 2, "at": "q = (1/7, 0, 0)", "equivalent_wavevectors": 2, "frequency_cm-1": 13, "speed_km_per_s": 2.1, "lifetime_ps": 32, "percent_of_heat": 4.1}, {"branch": 3, "at": "q = (1/7, 0, 1/7)", "equivalent_wavevectors": 4, "frequency_cm-1": 29, "speed_km_per_s": 3.7, "lifetime_ps": 5.3, "percent_of_heat": 4.0}, {"branch": 3, "at": "q = (2/7, 1/3, 1/7)", "equivalent_wavevectors": 8, "frequency_cm-1": 29, "speed_km_per_s": 3.2, "lifetime_ps": 3.6, "percent_of_heat": 3.5}, {"branch": 1, "at": "q = (1/7, 0, 1/7)", "equivalent_wavevectors": 4, "frequency_cm-1": 16, "speed_km_per_s": 1.9, "lifetime_ps": 12, "percent_of_heat": 2.6}, {"branch": 4, "at": "q = (0, 1/3, 0)", "equivalent_wavevectors": 2, "frequency_cm-1": 24, "speed_km_per_s": 2.6, "lifetime_ps": 8.1, "percent_of_heat": 2.6}, {"branch": 3, "at": "q = (1/7, 1/3, 1/7)", "equivalent_wavevectors": 8, "frequency_cm-1": 27, "speed_km_per_s": 1.8, "lifetime_ps": 6.7, "percent_of_heat": 2.4}, {"branch": 1, "at": "q = (0, 1/3, 1/7)", "equivalent_wavevectors": 4, "frequency_cm-1": 18, "speed_km_per_s": 1.9, "lifetime_ps": 8.8, "percent_of_heat": 2.0}], "heat_capacity_weighted_anharmonic_linewidth_percent_of_frequency": 5.4, "that_linewidth_without_four_phonon_scattering_percent": 3.5, "cubic_forces_at_classical_thermal_displacements_percent_of_harmonic": 18, "four_phonon_percent_of_heat_carrying_phonons_scattering": 26, "tunnelling_percent_of_conductivity": 31}, "ground_state": {"method": "r²SCAN+rVV10", "program": "dft", "energy_above_hull_meV_per_atom": 1, "magnetic_order": "none"}, "notes_on_the_results": {"notes": ["The conductivity would be 33% higher without four-phonon scattering, and unchanged in the relaxation-time approximation.", "Our own correction for the longest sound waves, which phono3py's mesh samples poorly, gives 10% of the conductivity.", "The grains' walls are taken to scatter every phonon. The conductivity in grains includes 0.16 W/(m K) of tunnelling, which was calculated again with the walls' scattering added to the modes' widths. The values by axis within one grain include tunnelling.", "Tunnelling isn't calculated again for the mean values without four-phonon scattering and with one isotope of each element, but is held at 0.16 W/(m K).", "By the fitted force constants, the lowest optical mode at Γ is 29 cm⁻¹, moving the atoms mostly along c, with 44% of its kinetic energy on S (14% on S2 and 12% on S3), 40% on Sn and 14% on As; and the lowest mode of the waves that double the cell, at q = (1/2, 1/2, 0), is 15 cm⁻¹, moving the atoms mostly along c, with 43% of its kinetic energy on S (12% on S2 and 11% on S3), 37% on Sn and 16% on As. Under 40 cm⁻¹ the fit can be off by tens of cm⁻¹, and can hide a weak instability. A mode can be low because its atoms are heavy, so these shares needn't show which atom is held most loosely.", "At 300 K its phonons are strongly damped. Heat then also shifts their frequencies, which is left out, and can change the value by a third or more.", "A separate calculation of its harmonic spectrum, by frozen waves, found no imaginary mode at its own wavevectors."]}, "run_times": {"this_property": ["Drawing of randomly displaced supercells: 3 s on 4 vCPUs (AMD EPYC).", "r²SCAN+rVV10 single point, 50 runs: from 7 s (96 atoms, 2 k-points) to 3.0 min (160 atoms, 2×2×2 k-mesh) on 16 vCPUs, summing to 23 min.", "r²SCAN DFPT permittivity and Born charges with their ground state (32 atoms, 18 k-points, further k-points of its own for the field's response): 97 s on 16 vCPUs (AMD EPYC).", "phono3py and FourPhonon, phonon Boltzmann transport with three-phonon scattering and randomly sampled four-phonon processes, after a fit of force constants to given forces (32 atoms, 147 three-phonon q-points): 5.7 min on 16 vCPUs (Intel Xeon).", "Together these used 8.2 vCPU-hours."]}}